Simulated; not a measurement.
{"fragment": "CCH2CH2CH(O)CHC", "formula": "C6H6O", "face": "Ru(0001)", "about": "Part of a network of reactions for the thermal atomic layer deposition of Ru on itself. The slab was cut from the crystal at rev-vdW-DF2's lattice (a = 2.711, c = 4.276 Å), and is 6.4 Å thick, with its lowest 50% of atoms held. In rev-vdW-DF2's tests of this slab with Cl, CO and an adatom, a finer k-mesh than the energies' moved an energy of adsorption by up to 0.01 eV (0.5%), a wider cell (where the site was the same) by 0.01 eV (0.6%), and more held layers by 0.07 eV (3.3%), where the percentages are of those energies' mean size.", "method": "Plane-wave PAW DFT. rev-vdW-DF2 made the structures and vibrations, from starts that learned potentials proposed, and r²SCAN+rVV10, optB88-vdW and RPBE are single points on those structures. optB88-vdW is close kin to rev-vdW-DF2, so their agreement shows little, and RPBE has no dispersion, so it binds large fragments too weakly. A star marks what is adsorbed. Each fragment is alone in its cell on a clean face, where a film that grows is crowded and rough. Energies are electronic, with no zero-point energy unless they say so. The slab is Ru64, with its lowest 32 atoms held, in a cell of 1.02 nm² by 25 Å, with a dipole correction. Its k-mesh is 2×2 shifted for structures and 3×3 shifted for energies, which are extrapolated from a Gaussian smearing of 0.2 eV. Each energy had a search for lower electronic states. rev-vdW-DF2's also tested for a magnet, and the other methods have spin only where it found one. Free molecules and solids were relaxed in rev-vdW-DF2 too, in cells and meshes of their own, and each method has one cutoff for them and the slab. Atoms count as bonded within 1.22 times the sum of their covalent radii plus 0.1 Å, and hollows of different stacking aren't told apart. Wavenumbers are with the slab held still, so by the reduced mass the stretch of a bond to one of its atoms is too low, by up to about half where that atom is much the lighter.", "search": "The learned potential PET-MAD relaxed 112 starts, which were made by docking it at random sites. It then tried 96 changes to the lowest. Another learned potential relaxed 144 more starts. DFT relaxed 5 of the proposed structures.", "known_errors": ["Against 9 binding energies of H, O and small molecules on Ru, Rh and Ir, derived from measurements, the mean absolute error was 0.33 eV (29% of the mean size) in rev-vdW-DF2, 0.49 (43%) in r²SCAN+rVV10, 0.33 (29%) in optB88-vdW and 0.29 (25%) in RPBE. In rev-vdW-DF2, all of them were too strong. RPBE's error is mostly that of NH₃ and two alkanes, which it binds too weakly or not at all. In rev-vdW-DF2, 7 differences between them of over 0.2 eV (0.61 on average) were 25% off, and 100% had the right sign. So rev-vdW-DF2 missed our pass mark (0.2 eV and 25%, with differences under 50% off and 85% right in sign). Trends between faces are barely tested. No measured case had a halogen, a precursor or a large ligand, or was on Mo or a compound.", "A random 75 early fragments were searched again, about three times as hard and from another seed. In rev-vdW-DF2 that found a state over 0.1 eV lower (3% of a mean formation energy) in 6 of them, by at most 0.8 eV. The larger ones among them had had about 50 to 65 starts on PET-MAD, where later ones have 112."], "first_starts_that_became_something_else_on_PET-MAD": {"CCH2CH2C(O)CHC* + H*": 17, "CHCHCH2CH(O)CHC*": 5, "cyclo[CCH2CH2CH(CHC)O]*": 2, "CCHCH2CH(O)CHC* + H*": 2, "others": 13}, "formation_energy_eV": {"reaction": "6 CH4(g) + H2O(g) → CCH2CH2CH(O)CHC* + 10 H2(g)", "rev-vdW-DF2": 4.44, "r²SCAN+rVV10": 4.91, "optB88-vdW": 4.54, "RPBE": 7.15, "range": "2.71 eV, 52% of their mean size (0.47 eV without RPBE)", "signs": "agree"}, "in_rev-vdW-DF2": {"bonded": "C to 3 Ru (×2); C to 1 Ru; O to 2 Ru", "bonds_to_the_slab_Å": {"C1–Ru(s)": [1.96, 2.04, 2.09], "C2–Ru(s)": [2.29], "O6–Ru(s)": [2.09, 2.12], "C13–Ru(s)": [2.0, 2.03, 2.04]}, "own_bonds_Å": {"C1–C2": 1.42, "C2–C4": 1.51, "C4–O6": 1.45, "C4–C7": 1.54, "C7–C10": 1.55, "C10–C13": 1.51}, "bader_charge_e": -1.39, "bader_charges_e": {"C1": -0.5, "C2": -0.1, "C4": 0.45, "O6": -0.96, "C7": 0.03, "C10": 0.05, "C13": -0.51}, "work_function_eV": {"clean": 5.3, "with_it": 4.43}, "d_band_centre_of_the_bonded_atoms_when_clean_eV": -1.46, "largest_move_of_a_slab_atom_Å": 0.15, "wavenumbers_cm-1": "114 203 207 250 316 355 387 395 413 458 471 523 561 587 678 781 785 843 895 963 984 1006 1054 1128 1146 1170 1230 1260 1268 1296 1323 1389 1410 2860 2873 2913 2954 2971 3030", "poses_and_their_eV_above_it_on_the_structures_mesh": [["C to 3 Ru (×2); C to 1 Ru; O to 2 Ru", 0.0], ["C to 3 Ru (×2); C to 1 Ru; O to 2 Ru", 0.07], ["C to 3 Ru (×2); C to 1 Ru; O to 2 Ru", 0.19], ["C to 3 Ru (×2); C to 1 Ru; O to 3 Ru", 0.38], ["C to 3 Ru (×2); C to 1 Ru; O to 1 Ru", 0.51]], "structure_Å": "C1 0.00 0.00 1.28; C2 1.03 -0.20 2.22; H3 1.02 -1.06 2.90; C4 1.69 1.07 2.72; H5 1.12 1.47 3.58; O6 1.54 2.05 1.67; C7 3.18 0.97 3.12; H8 3.25 0.78 4.20; H9 3.63 0.10 2.60; C10 4.00 2.23 2.76; H11 3.51 3.13 3.15; H12 4.99 2.16 3.24; C13 4.21 2.38 1.27; Ru(s) 1.52 -0.75 0.05; Ru(s) 0.12 1.68 0.14; Ru(s) -1.33 -0.79 0.08; Ru(s) 2.78 1.63 0.04; Ru(s) 5.59 1.58 0.07; Ru(s) 4.18 4.04 0.08"}, "run_times": ["a search for a fragment's poses with the learned potential PET-MAD (77 atoms): 494 s on 16 vCPUs (AMD EPYC).", "relaxations with a learned potential, and not DFT (77 atoms): 23 s on one shared H100.", "rev-vdW-DF2 relaxation of a slab, 6 runs (64 to 77 atoms): 29 to 125 s each on 16 vCPUs (AMD EPYC).", "rev-vdW-DF2 single point on a slab, with a search for lower electronic states, 3 runs (64 to 77 atoms): 18 to 335 s each on 16 vCPUs (AMD EPYC).", "r²SCAN+rVV10 single point on a slab, with a search for lower electronic states, 2 runs (64 to 77 atoms): 115 to 205 s each on 16 vCPUs (AMD EPYC).", "optB88-vdW single point on a slab, with a search for lower electronic states, 2 runs (64 to 77 atoms): 35 to 77 s each on 16 vCPUs (AMD EPYC).", "RPBE single point on a slab, with a search for lower electronic states, 2 runs (64 to 77 atoms): 31 to 66 s each on 16 vCPUs (AMD EPYC).", "rev-vdW-DF2 force constants of an adsorbate by finite differences in the DFT code, 3 runs (77 atoms): 430 to 560 s each on 16 vCPUs (AMD EPYC)."]}